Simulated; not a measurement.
{"formula": "Y4Rh2Ag", "space_group": "R-3m", "property": "Bader charges", "method": {"name": "r²SCAN, with Bader's analysis of the density", "program": "our DFT code", "known_error": "In our tests on over 100 crystals, our DFT code's and VASP's mean charges of an element differed by 0.01 e in the median, and by about 0.3 e at most, in perchlorates, where our DFT code's match a calculation with all the electrons."}, "notes": ["Sites are numbered by element in the order of the structure's list, and are given only where an element's atoms differ by 0.05 e or more.", "A Bader charge is not an oxidation state: in a salt it's usually smaller, and in an alloy it also counts how the atoms share the space.", "Our own script averages the atoms' charges, and gives any maximum of the density on a bond between two like atoms of a non-metal or metalloid to those atoms.", "Electrons between the atoms, as in an electride, count as an atom's unless the density has a maximum there."], "values": {"mean_charges_e": {"Y": 1.52, "Rh": -2.41, "Ag": -1.26}, "charges_of_unlike_sites_e": {"Y1": 1.47, "Y2": 1.56}, "mean_basin_volumes_Å3": {"Y": 17.3, "Rh": 35.1, "Ag": 25.2}}, "structure": {"cell": {"a": 4.904, "c": 23.726}, "sites": [["Y", "6c", 0, 0, 0.1286], ["Y", "6c", 0, 0, 0.3792], ["Rh", "6c", 0, 0, 0.2512], ["Ag", "3a", 0, 0, 0]], "relaxed_in": "r²SCAN", "starting_structure": "a calculated one from the Alexandria database"}, "ground_state": {"method": "r²SCAN", "program": "our DFT code", "energy_above_hull_meV_per_atom": 52, "magnetic_order": "none"}, "run_times": {"this_property": ["Our DFT code, r²SCAN single point with Bader charges (7 atoms, 500 k-points): 17 s on 4 vCPUs (AMD EPYC)."]}}